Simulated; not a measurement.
{"formula": "Ba2InPuO6", "space_group": "P-1", "property": "refractive index and optical absorption", "method": {"name": "r²SCAN by independent particles, moved to HSE06's gap, without excitons, local fields, phonons or spin–orbit coupling", "program": "dft", "known_error": "We have no test on magnets, and in our tests on 54 other crystals with direct gaps over 1.2 eV, it missed the refractive index measured below the gap by 3% on average."}, "notes": ["Spin–orbit coupling, which is left out, splits a partly filled f shell, and may change the gap and this spectrum markedly.", "The onsets share the error of HSE06's gap. We have no test on such magnets, and in our tests on four magnetic dioxides of actinides HSE06 missed the measured gap by 0.3 eV on average.", "Coordinates of k are in the reciprocal axes of the conventional cell.", "The remaining notes are on the crystal's structure and ground state.", "A partly filled 5f shell has several states in r²SCAN, and a calculation can end in one that is up to 0.1 eV per atom above the lowest, with another gap and another ranking of the magnetic orders. An order of the 5f electrons can distort a crystal far more here than it really does: in our tests it strained a cubic one by 3.5%.", "r²SCAN puts the filled 5f levels of plutonium too high and the empty ones too low, so the real gap may be much wider than r²SCAN's, as it was by 1.5 to 2 eV in our tests of three dioxides.", "r²SCAN can choose the wrong magnetic order, or give one to a crystal that really has none."], "caution": "Some of these results are doubtful; see the notes after them.", "values": {"refractive_index_at_long_wavelengths": 2.06, "electronic_permittivity": 4.24, "refractive_index_at_589_nm": 2.12, "birefringence_at_long_wavelengths": 0.008, "birefringence_at_589_nm": 0.007, "abbe_number": 23, "onset_of_direct_absorption_at_1_per_μm_eV": 3.26, "onset_above_band_gap_eV": 0.55, "onset_of_direct_absorption_at_10_per_μm_eV": 4.01, "direct_absorption_at_589_nm_per_μm": 0, "efficiency_of_an_ideal_solar_cell_0.5_μm_thick_by_direct_absorption_percent": 3.4}, "structure": {"cell": {"a": 6.023, "b": 6.023, "c": 6.024, "alpha": 60.23, "beta": 60.23, "gamma": 60.51}, "sites": [["Ba", "2i", 0.2475, 0.2513, 0.2501], ["In", "1a", 0, 0, 0], ["Pu", "1h", 0.5, 0.5, 0.5], ["O", "2i", 0.2181, 0.7306, 0.286], ["O", "2i", 0.235, 0.7139, 0.7817], ["O", "2i", 0.3011, 0.2038, 0.7477]], "relaxed_in": "r²SCAN", "starting_structure": "a calculated one from the Alexandria database"}, "ground_state": {"method": "r²SCAN", "program": "dft", "energy_above_hull_meV_per_atom": 0, "magnetic_order": "ferromagnetic", "kind_of_order_is_decided_in_this_method": false}, "notes_on_the_results": {"notes": ["Every transition is moved up by 1.63 eV, which makes the least direct gap 2.82 eV, as in HSE06. The band gap in HSE06 is 2.71 eV, and without phonons nothing is absorbed between the two.", "The transition across r²SCAN's least direct gap, at the zone-boundary point k = (0, 0.5, 0), is forbidden or nearly so: its Kane energy 2|p|²/m is under 0.01 eV. No transition at that point up to 3.0 eV higher has a mean Kane energy of 1 eV.", "Direct absorption that is under 1 per μm, but can still matter in a thick piece, begins at the least direct gap of 2.82 eV.", "Some polarisation reaches 1 per μm at 2.97 eV, but from 3.05 to 3.23 eV none does, and only at 3.27 eV do they all. The first polarisation lies at 47° from b and the last at 57° from a, 55° apart. In between, the strongest absorption falls back to 0.59 per μm, at 3.16 eV.", "Up to 10 eV, the mean ε₂, smoothed by 0.1 eV, has peaks of 0.93 at 4.0 eV, 4.7 at 6.3 eV, 3.7 at 7.3 eV and 4.8 at 9.5 eV.", "Sunlight (AM1.5G) offers 3.9 mA/cm² above the band gap of 2.71 eV, of which a film 500 nm thick on a mirror, with no reflection at its front, absorbs 1.6 by direct transitions. With only the radiative loss of a perfect absorber with that gap, a film's efficiency would be 3.4%. That is as uncertain as the absorption near the edge.", "The shift exceeds the gap that it corrects, so the strength of the absorption near the edge is uncertain. Where that absorption is strong, the index is uncertain too, even at long wavelengths. In a magnet one shift for all transitions is crude, and those within an ion's own shell, which colour many such crystals, are missing. With Pu, spin–orbit coupling could lower the edge by anything from almost nothing to about 1.2 eV, and no value from this spectrum is corrected for that. If p, d or f levels of Pu form a band edge, spin–orbit coupling mixes them, which can brighten a weak or forbidden transition, though not one that parity forbids, and can shrink the spread between polarisations. r²SCAN misplaces the f levels of Pu, so the transitions from or to them are unreliable.", "A weaker band lies below the main absorption, and the onset at 1 per μm may be either's.", "The remaining notes are on the crystal's structure and ground state.", "The crystal's relaxation began in space group I4/m with 10 atoms in the primitive cell, and didn't keep that symmetry.", "The ground state's moments on plutonium are the spins alone, without the orbital moments that spin–orbit coupling brings. The real moments on plutonium, and their order, may be quite different, or they may vanish.", "The magnetic order is undecided, since an order that lay near or below parallel spins in rougher runs has no final run on this structure."]}, "run_times": {"this_property": ["HSE06 single point with band energies, 2 runs (10 atoms, 60 k-points, bands at 7 k-points, spin-polarised): 12 to 22 min each on 16 vCPUs.", "PBEsol+U single point, 2 runs (10 atoms, 3×3×3 k-mesh, spin-polarised): 16 to 21 s each on 4 vCPUs (Intel Xeon).", "PBEsol+U search for the lowest filling of the orbitals (10 atoms, 3×3×3 k-mesh, spin-polarised, light settings): 56 s on 4 vCPUs (Intel Xeon).", "HSE06 single point with band energies, with its SCF unconverged (10 atoms, 60 k-points, bands at 7 k-points, spin-polarised): 2.8 min on 16 vCPUs (Intel Xeon).", "r²SCAN single point with independent-particle optics, 2 runs (10 atoms, 6×6×6 k-mesh, spin-polarised): 1.7 min (1 k-point for the optics, 36 empty bands) and 6.1 min (55 empty bands, k·p interpolation between the k-points) on 16 vCPUs.", "Together these used 12 vCPU-hours."]}}